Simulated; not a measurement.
{"formula": "LaOs2", "space_group": "P6_3/mmc", "property": "relaxed structure and ground state", "method": {"name": "BEEF-vdW", "program": "VASP 6.6.1", "in_general": "The crystal is relaxed with density functional theory in VASP, a plane-wave PAW code, using BEEF-vdW, a nonlocal van der Waals functional that was trained on molecules, solids and surfaces, with spin. DFT starts from a learned potential's guess (PET-MAD or PET-OMat) where that lies near the starting structure, and from the starting structure too where the guess goes far. A few collinear magnetic orders are tried wherever a moment survives, and the relaxation keeps the starting symmetry unless such an order lowers it. All this is at 0 K, for perfectly ordered crystals, without zero-point energy, spin–orbit coupling or a Hubbard U. VASP gives the energies, forces and stresses, and our own optimiser moves the atoms and the cell, with the stress corrected for the finite cutoff."}, "values": {"volume_Å3_per_atom": 19.55, "density_g_per_cm3": 14.7, "formation_energy_eV_per_atom": -0.067, "band_gap_eV": 0.0, "magnetic_order": "none"}, "structure": {"cell": {"a": 5.394, "c": 9.312}, "sites": [["La", "4f", "1/3", "2/3", 0.0652], ["Os", "2a", 0, 0, 0], ["Os", "6h", 0.8307, 0.6614, 0.25]], "relaxed_in": "BEEF-vdW", "starting_structure": "a calculated one from the Materials Project", "before_relaxation": {"space_group": "P6_3/mmc", "cell": {"a": 5.346, "c": 9.327}, "sites": [["La", "4f", "1/3", "2/3", 0.0651], ["Os", "2a", 0, 0, 0], ["Os", "6h", 0.8308, 0.6616, 0.25]]}}, "notes_on_the_results": {"notes": ["Relaxed LaOs₂: space group P6_3/mmc, 12 atoms in the primitive cell, 19.55 Å³ per atom, 14.70 g/cm³", "Neighbours: La has 12 Os (3 at 3.17, 6 at 3.20 and 3 at 3.31 Å) and 4 La (3 at 3.34 and 1 at 3.44 Å). Os1 has 6 Os at 2.81 Å and 6 La at 3.17 Å [icosahedron]. Os2 has 6 Os (2 at 2.66, 2 at 2.74 and 2 at 2.81 Å) and 6 La (4 at 3.20 and 2 at 3.31 Å) [icosahedron].", "Formation energy: −0.067 eV per atom, from double hcp La (space group P6_3/mmc) and hcp Os (space group P6_3/mmc).", "Magnetism: no moments. No lower state came from starting with parallel or opposed spins.", "Band gap (BEEF-vdW): none, so it is a metal. The density of states at the Fermi level, averaged over about 0.1 eV, is 1.14 per eV per atom."]}, "run_times": {"this_calculation": ["VASP, BEEF-vdW single point, 10 runs (12 atoms): from 60 s (32 k-points, spin-polarised, light settings) to 8.1 min (144 k-points, spin-polarised, light settings) on 16 vCPUs, summing to 35 min.", "The learned potential PET-OMat, finite-difference Hessian to precondition DFT's relaxation (12 atoms): 10 s on 4 vCPUs (AMD EPYC).", "VASP, BEEF-vdW relaxation (12 atoms, 144 k-points, 6 steps): 14 min on 16 vCPUs (AMD EPYC).", "VASP, BEEF-vdW single point with band energies (12 atoms, 320 k-points, bands at 64 k-points): 4.4 min on 16 vCPUs (Intel Xeon).", "Together these used 14 vCPU-hours."]}}